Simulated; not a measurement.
{"formula": "Ti5CrCo6", "space_group": "Cmmm", "property": "plasma frequency and Fermi velocity", "method": {"name": "r²SCAN", "program": "The DFT code and BoltzTraP2 26.3.1", "known_error": "In our tests on 28 metals, its plasma frequencies missed the measured ones by 13% in the median and were mostly too high, most of all in the magnets Fe and FeSn, at 1.7 and 2.6 times the measured."}, "notes": ["BoltzTraP2 interpolated the bands from 605 irreducible k-points. The sums over the Fermi surface are at 300 K, without spin–orbit coupling. The plasma frequency is Drude's, unscreened. All electrons are taken to have one mean free path λ, which isn't calculated. Correlations that make electrons heavier are left out.", "These are the figures of the magnetic order that is given, and can change much with that order.", "The remaining notes are on the crystal's structure and ground state.", "r²SCAN can give a metal moments that are too large, or that the real one lacks, and can choose the wrong order."], "values": {"plasma_frequency_eV": 2.94, "rms_fermi_velocity_1e5_m_per_s": 3.28, "resistivity_times_mean_free_path_1e-16_ohm_m2": 20.2, "lowest_plasma_frequency_eV": 2.55, "highest_plasma_frequency_eV": 3.17, "resistivity_times_mean_free_path_along_best_axis_1e-16_ohm_m2": 17.1, "resistivity_times_mean_free_path_along_worst_axis_1e-16_ohm_m2": 27.1, "spin_polarisation_of_current_percent": 27}, "structure": {"cell": {"a": 4.198, "b": 12.582, "c": 5.938}, "sites": [["Ti", "2a", 0, 0, 0], ["Ti", "4i", 0, 0.3333, 0], ["Ti", "4j", 0, 0.339, 0.5], ["Cr", "2d", 0, 0, 0.5], ["Co", "4l", 0, 0.5, 0.2433], ["Co", "8n", 0, 0.1689, 0.25]], "relaxed_in": "r²SCAN", "starting_structure": "a calculated one from the Alexandria database"}, "ground_state": {"method": "r²SCAN", "program": "dft", "energy_above_hull_meV_per_atom": 0, "magnetic_order": "ferromagnetic"}, "notes_on_the_results": {"notes": ["The plasma frequency is 3.17 eV along a, 3.05 along b and 2.55 along c, with a root mean square of 2.94.", "The resistivity times λ is 17.1 × 10⁻¹⁶ Ω m² along a, 18.8 along b and 27.1 along c, with a harmonic mean of 20.2.", "The mean plasma frequency is 2.34 eV for the majority spin and 1.77 eV for the minority spin, which add in squares. In these sums the two spins have 0.33 and 0.07 states per eV and atom, with root-mean-square velocities of 2.89 and 4.67 × 10⁵ m/s. With one relaxation time, the current's spin polarisation is 27%, in favour of the majority spin."]}, "run_times": {"this_property": ["r²SCAN single point with band energies, 6 runs (12 atoms, 540 k-points, spin-polarised): from 23 s (bands at 99 k-points) to 44 s (bands at 320 k-points) on 16 vCPUs (AMD EPYC), summing to 3.5 min.", "BoltzTraP2, band interpolation and Boltzmann transport, 3 runs (12 atoms): from 5 s (15 bands, 99 irreducible k-points) to 9 s (17 bands, 605 irreducible k-points) on 4 vCPUs (AMD EPYC), summing to 19 s.", "Together these used 57 vCPU-minutes."]}}